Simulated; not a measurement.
{"formula": "BaSn2S3", "space_group": "C2/c", "property": "effective masses", "method": {"name": "r²SCAN+rVV10 without spin–orbit coupling or phonons, as the bare bands' conductivity masses, averaged over each edge's carriers at 300 K", "program": "The DFT code and BoltzTraP2 26.3.1", "known_error": "In our tests against HSE06 with spin–orbit coupling, r²SCAN's mean masses were 8% off for the electrons of 12 semiconductors and 13% off for the holes of nine, which were mostly too light."}, "notes": ["A carrier's mass is the harmonic mean over directions.", "The distance to the next band is the least at one k-point, among the states within 0.1 eV of the edge.", "Spin–orbit coupling on its heavy atoms can change the masses markedly.", "Coordinates of k are in the reciprocal axes of the conventional cell.", "The remaining notes are on the crystal's structure and ground state.", "The gap in r²SCAN+rVV10 is typically 20 to 30% too narrow, by our tests."], "values": {"electron_mass_mₑ": 0.35, "electron_masses_by_direction_mₑ": {"at 9° from [10−1]": 0.27, "along b": 0.36, "at 16° from [101]": 0.5}, "electron_density_of_states_mass_mₑ": 0.55, "effective_density_of_conduction_states_at_300_K_per_cm3": 1e+19, "conduction_bottom_at": "near k = (0, 0.49, 0)", "distance_to_the_next_conduction_band_eV": 0.41, "hole_mass_mₑ": 0.75, "hole_masses_by_direction_mₑ": {"at 14° from [101]": 0.51, "along b": 0.58, "at 11° from [10−1]": 3.4}, "hole_density_of_states_mass_mₑ": 1.4, "effective_density_of_valence_states_at_300_K_per_cm3": 4.1e+19, "valence_top_at": "near k = (0, 0.6, 0)", "distance_to_the_next_valence_band_eV": 0.13}, "structure": {"cell": {"a": 13.216, "b": 6.278, "c": 8.673, "beta": 108.75}, "sites": [["Ba", "4e", 0, 0.0083, 0.25], ["Sn", "8f", 0.1653, 0.4968, 0.0371], ["S", "4e", 0, 0.5134, 0.25], ["S", "8f", 0.1735, 0.0959, 0.0897]], "relaxed_in": "r²SCAN+rVV10", "starting_structure": "a calculated one from the Alexandria database"}, "ground_state": {"method": "r²SCAN+rVV10", "program": "dft", "energy_above_hull_meV_per_atom": 104, "magnetic_order": "none"}, "notes_on_the_results": {"notes": ["The remaining notes are on the crystal's structure and ground state.", "The crystal lies 104 meV per atom above another structure of this formula, a measured one (COD 2106925) in space group P2_1/m."]}, "run_times": {"this_property": ["r²SCAN+rVV10 single point with band energies, 6 runs (12 atoms, 30 k-points): from 7 s (bands at 80 k-points) to 20 s (bands at 254 k-points) on 16 vCPUs, summing to 82 s.", "r²SCAN+rVV10 single point with band energies (12 atoms, 30 k-points, bands at 1 k-point): 14 s on 4 vCPUs (Intel Xeon).", "BoltzTraP2, band interpolation and Boltzmann transport (12 atoms, 4 bands, 634 irreducible k-points): 35 s on 4 vCPUs (AMD EPYC).", "Together these used 25 vCPU-minutes."]}}